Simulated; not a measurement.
{"step": "TiCl4* → TiCl3* + Cl*", "face": "C54-TiSi₂(131)", "about": "Part of a network of reactions for the thermal atomic layer deposition of TiSi2 on itself. The slab was cut from the crystal at rev-vdW-DF2's lattice (a = 4.805, b = 8.267, c = 8.541 Å), and is 7.5 Å thick, with its lowest 50% of atoms held and Si and Ti outermost. In rev-vdW-DF2 its surface energy is 10% above that of the lowest face that was tried, (111), at chemical potentials midway between those of the film's equilibria with its two neighbouring solids. In rev-vdW-DF2's tests of this slab with Cl, CO and an adatom, a finer k-mesh than the energies' moved an energy of adsorption by up to 0.01 eV (0.8%), a wider cell (where the site was the same) by 0.008 eV (0.5%), and more held layers by 0.01 eV (0.7%), where the percentages are of those energies' mean size. By rev-vdW-DF2's static energies this ending would take up more Si even at the film's Si-poor limit, so a lone fragment here binds to a face that would probably be partly covered. The film is taken to be this form of the crystal, though it may grow in another, or be amorphous.", "method": "Plane-wave PAW DFT in our DFT code. rev-vdW-DF2 made the structures and vibrations, from starts that learned potentials proposed, and r²SCAN+rVV10, optB88-vdW and RPBE are single points on those structures. optB88-vdW is close kin to rev-vdW-DF2, so their agreement shows little, and RPBE has no dispersion, so it binds large fragments too weakly. A star marks what is adsorbed. Each fragment is alone in its cell on a clean face, where a film that grows is crowded and rough. Energies are electronic, with no zero-point energy unless they say so. The slab is Ti24Si48, with its lowest 36 atoms held, in a cell of 1.11 nm² by 22.5 Å, with a dipole correction. Its k-mesh is 2×2 shifted for structures and 3×3 shifted for energies, which are extrapolated from a Gaussian smearing of 0.2 eV. Each energy had a search for lower electronic states. rev-vdW-DF2's also tested for a magnet, and the other methods have spin only where it found one. Wavenumbers are with the slab held still, so by the reduced mass the stretch of a bond to one of its atoms is too low, by up to about half where that atom is much the lighter. Reactants and products are each at their lowest found, and apart, from runs that aren't among those timed here. For a metal complex that any cycle doses, a whole silane, H2, O2, O3 and N2O, that is only among the forms in which it lands from the gas. Free molecules and solids were relaxed in rev-vdW-DF2 too, in cells and meshes of their own, and each method has one cutoff for them and the slab. Atoms count as bonded within 1.22 times the sum of their covalent radii plus 0.1 Å, and hollows of different stacking aren't told apart.", "search": "The learned potential PET-MAD began 18 scans and 40 guesses with the bonds half made, and refined the lowest, which it also tried at 24 other places. Another learned potential climbed from 32 copies of the lowest tops. DFT tried 2 of the lowest paths, and a lower one may exist. Moves between sites and conformers are taken to be faster than the step. One calculator jumped between all these structures, which is the likely cause of any warning on its trajectory's energy.", "known_errors": ["Against 15 barriers of small molecules on Ru, Rh, Ir and NiAl, derived from measurements (three are those of functionals that match molecular beams, one of them RPBE), the mean absolute error was 0.41 eV (46% of the mean size) in rev-vdW-DF2, 0.50 (55%) in r²SCAN+rVV10, 0.35 (39%) in optB88-vdW and 0.16 (18%) in RPBE. On average rev-vdW-DF2 put the 7 from the gas 0.56 eV (77%) too low, the 5 splittings on the surface 0.29 eV (31%) too low and the 3 recombinations 0.28 eV (22%) too high. In rev-vdW-DF2, 29 differences between them of over 0.2 eV (0.87 on average) were 58% off, and 86% had the right sign. So rev-vdW-DF2 missed our pass mark (0.2 eV and 25%, with differences under 50% off and 85% right in sign). RPBE met it. Trends between faces are barely tested. No measured case had a halogen, a precursor or a large ligand, or was on Mo or a silicide.", "In all 26 whole reactions that were checked against tabulated enthalpies (of metal halides, carbonyls and RuO₄), all four methods put the way from the gaseous precursor to the film too far uphill, by a mean 1.6 to 1.9 eV a molecule (47% to 57% of the mean size). Their spread doesn't show this error, and how it's shared among the steps is unknown.", "A random 162 steps were searched again on PET-MAD alone, about three times as hard and from another seed. In rev-vdW-DF2 its top was over 0.1 eV lower (about 14% of a typical barrier) in 24, and that much higher in 11. Only 10 of the lower ones were converged saddles that lead to the products, and those were at most 0.5 eV lower.", "As a test of the program alone, VASP made r²SCAN+rVV10 single points on the same structures for 1099 steps of smaller fragments without spin. Its barriers differed from our DFT code's by a mean 0.004 eV (0.6% of their mean size), and by at most 0.03."], "outcome": "The top is a saddle that was converged on DFT's forces, with a negative curvature along its mode. DFT relaxations from its two sides gave the structures before and after it. Those could stop at 0.05 eV/Å, so either may be a shelf and no true minimum.", "top_above_the_reactants_eV": {"rev-vdW-DF2": 0.14, "r²SCAN+rVV10": 0.19, "optB88-vdW": 0.08, "RPBE": -0.05, "range": "0.24 eV, 209% of their mean size (0.11 eV without RPBE)"}, "top_above_the_free_molecule_eV": {"rev-vdW-DF2": -3.15, "r²SCAN+rVV10": -3.31, "optB88-vdW": -3.17, "RPBE": -1.59, "range": "1.72 eV, 61% of their mean size (0.16 eV without RPBE)", "signs": "agree"}, "reaction_energy_eV": {"rev-vdW-DF2": -1.0, "r²SCAN+rVV10": -1.05, "optB88-vdW": -1.11, "RPBE": -1.45, "range": "0.45 eV, 39% of their mean size (0.11 eV without RPBE)", "signs": "agree"}, "rates": {"about": "By transition-state theory, at kT/h over the highest in free energy of the top and the two sides, with no tunnelling, diffusion or count of equivalent paths. Where two fragments meet, a constant is per site, and is to be multiplied by both coverages. The adsorbate's atoms vibrate harmonically on a rigid slab, with imaginary modes and those under 50 cm⁻¹ raised to that, which understates the entropy of what is loosely bound.", "°C": [200, 300, 400], "forward": {"rev-vdW-DF2_zero_point_change_to_the_top_eV": 0.0, "rev-vdW-DF2_prefactor_over_the_top_at_300_°C_per_s": "5.1e+12", "log10_rate_constant_per_s": {"rev-vdW-DF2": [11.3, 11.6, 11.7], "r²SCAN+rVV10": [10.7, 11.1, 11.3], "optB88-vdW": [11.8, 12.0, 12.1], "RPBE": [13.0, 13.1, 13.1], "range": [2.3, 2.0, 1.8], "range_without_RPBE": [1.1, 0.9, 0.8]}}, "backward": {"rev-vdW-DF2_zero_point_change_to_the_top_eV": 0.0, "rev-vdW-DF2_prefactor_over_the_top_at_300_°C_per_s": "6.1e+11", "log10_rate_constant_per_s": {"rev-vdW-DF2": [-0.3, 1.8, 3.3], "r²SCAN+rVV10": [-1.4, 0.9, 2.5], "optB88-vdW": [-1.0, 1.3, 2.8], "RPBE": [-3.4, -0.6, 1.3], "range": [3.1, 2.4, 2.0], "range_without_RPBE": [1.1, 0.9, 0.8]}}, "from_the_gas": {"about": "Of an ideal gas that is trapped at every collision, and then either leaves or takes this step, on 15 sites a nm².", "collisions_per_site_and_s_at_10_Pa": [5900.0, 5300.0, 4900.0], "log10_chance_per_collision": {"rev-vdW-DF2": [0.0, 0.0, 0.0], "r²SCAN+rVV10": [0.0, 0.0, 0.0], "optB88-vdW": [0.0, 0.0, 0.0], "RPBE": [0.0, 0.0, 0.0], "range": [0.0, 0.0, 0.0], "range_without_RPBE": [0.0, 0.0, 0.0]}}}, "in_rev-vdW-DF2": {"apart": {"TiCl4*": "Ti to 2 Si and 3 Ti; Cl to 1 Ti (×3); Cl to 1 Si and 1 Ti", "TiCl3*": "Ti to 3 Si and 2 Ti; Cl to 1 Ti (×2)", "Cl*": "Cl to 1 Ti"}, "along_the_path": {"before": {"eV_against_the_top_on_the_structures_mesh": -0.09, "parting_Ti1–Cl3_Å": 2.7, "bonded": "Ti to 3 Si and 2 Ti; Cl to 1 Ti (×2); Cl to 2 Ti"}, "top": {"eV_against_the_top_on_the_structures_mesh": 0.0, "parting_Ti1–Cl3_Å": 3.65, "bonded": "Ti to 3 Si and 2 Ti; Cl to 1 Ti (×2); Cl to 2 Ti"}, "after": {"eV_against_the_top_on_the_structures_mesh": -0.25, "parting_Ti1–Cl3_Å": 4.83, "bonded": "Ti to 3 Si and 2 Ti; Cl to 1 Ti (×2); Cl to 1 Si and 1 Ti"}}, "at_the_top": {"bonds_to_the_slab_Å": {"Ti1–Si(s)": [2.56, 2.75, 2.91], "Ti1–Ti(s)": [3.21, 3.24], "Cl2–Ti(s)": [2.39], "Cl3–Ti(s)": [2.44, 2.63], "Cl5–Ti(s)": [2.52]}, "own_bonds_Å": {"Ti1–Cl2": 2.39, "Ti1–Cl4": 2.22, "Ti1–Cl5": 2.35}, "bader_charge_e": -0.89, "bader_charges_e": {"Ti1": 1.55, "Cl2": -0.63, "Cl3": -0.64, "Cl4": -0.55, "Cl5": -0.62}, "work_function_eV": {"clean": 4.38, "with_it": 5.0}, "d_band_centre_of_the_bonded_atoms_when_clean_eV": 1.04, "largest_move_of_a_slab_atom_Å": 0.28, "wavenumbers_cm-1": "23 55 68 83 88 104 131 155 193 199 221 245 300 336 398", "structure_Å": "Ti1 0.00 0.00 1.78; Cl2 -0.56 -2.25 2.37; Cl3 3.36 -1.42 1.75; Cl4 -1.61 0.98 2.95; Cl5 1.90 1.21 2.45; Si(s) 1.11 -1.22 -0.62; Si(s) -1.53 -0.11 -0.51; Si(s) 0.04 1.79 -0.06; Ti(s) 2.75 0.58 0.16; Ti(s) -0.94 -2.52 0.02; Ti(s) 3.62 -2.28 -0.53"}}, "notes": ["In RPBE the top lies below the reactants or the products, so the barrier is only the rise to the higher of those."], "doubts": ["Some of these results are doubtful; see the notes after them."], "notes_on_the_results": {"doubts": ["On a rigid slab the saddle has no imaginary mode, so its lowest one is left out of the rates.", "On PET-MAD the molecule broke as it landed in 62 of 112 tries, so it probably also has a faster way to split than this one."]}, "run_times": ["a search for a fragment's poses with the learned potential PET-MAD (77 atoms): 1,008 s on 16 vCPUs (Intel Xeon).", "a search for a step's saddles with the learned potential PET-MAD (77 atoms): 642 s on 16 vCPUs (Intel Xeon).", "rev-vdW-DF2 search for a saddle and its ends in our DFT code, with the learned potential PET-MAD choosing the steps (77 atoms): 388 s on 16 vCPUs (AMD EPYC).", "rev-vdW-DF2 relaxation of a slab in our DFT code (72 atoms): 31 s on 16 vCPUs (AMD EPYC).", "rev-vdW-DF2 single point on a slab in our DFT code, with a search for lower electronic states, 3 runs (72 to 77 atoms): 17 to 183 s each on 16 vCPUs (AMD EPYC, Intel Xeon).", "r²SCAN+rVV10 single point on a slab in our DFT code, with a search for lower electronic states, 2 runs (72 to 77 atoms): 97 to 203 s each on 16 vCPUs (AMD EPYC, Intel Xeon).", "optB88-vdW single point on a slab in our DFT code, with a search for lower electronic states, 2 runs (72 to 77 atoms): 41 to 123 s each on 16 vCPUs (AMD EPYC, Intel Xeon).", "RPBE single point on a slab in our DFT code, with a search for lower electronic states, 2 runs (72 to 77 atoms): 38 to 60 s each on 16 vCPUs (Intel Xeon).", "searches for saddles and their ends with a learned potential, and not DFT (77 atoms): 23 s on one shared H100.", "rev-vdW-DF2 force constants of an adsorbate by finite differences in our DFT code (77 atoms): 533 s on 16 vCPUs (Intel Xeon)."]}